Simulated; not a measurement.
{"formula": "YAuSnS3", "space_group": "Pnma", "property": "Bader charges", "method": {"name": "r²SCAN, with Bader's analysis of the density", "program": "our DFT code", "known_error": "In our tests on over 100 crystals, our DFT code's and VASP's mean charges of an element differed by 0.01 e in the median, and by about 0.3 e at most, in perchlorates, where our DFT code's match a calculation with all the electrons."}, "notes": ["Sites are numbered by element in the order of the structure's list, and are given only where an element's atoms differ by 0.05 e or more.", "A Bader charge is not an oxidation state: in a salt it's usually smaller, and in an alloy it also counts how the atoms share the space.", "Our own script averages the atoms' charges, and gives any maximum of the density on a bond between two like atoms of a non-metal or metalloid to those atoms.", "The values leave out spin–orbit coupling."], "structure": {"cell": {"a": 10.251, "b": 4.042, "c": 14.18}, "sites": [["Y", "4c", 0.0151, 0.25, 0.2386], ["Au", "4c", 0.2412, 0.25, 0.5972], ["Sn", "4c", 0.267, 0.25, 0.9412], ["S", "4c", 0.0175, 0.25, 0.6276], ["S", "4c", 0.2581, 0.25, 0.3159], ["S", "4c", 0.4672, 0.25, 0.6115]], "relaxed_in": "r²SCAN", "starting_structure": "a calculated one from the Open Quantum Materials Database"}, "values": {"mean_charges_e": {"Y": 2.05, "Au": -0.03, "Sn": 1.15, "S": -1.06}, "charges_of_unlike_sites_e": {"S1": -1.02, "S2": -1.16, "S3": -1.0}, "mean_basin_volumes_Å3": {"Y": 14.6, "Au": 26.0, "Sn": 22.1, "S": 28.1}}, "ground_state": {"method": "r²SCAN", "program": "our DFT code", "energy_above_hull_meV_per_atom": 46, "magnetic_order": "none"}, "notes_on_the_results": {"notes": ["The remaining notes are on the crystal's structure and ground state.", "At its size, the gap in r²SCAN is typically 20 to 40% too narrow, by our tests, and can be under half the real one."]}, "run_times": {"this_property": ["Our DFT code, r²SCAN single point with Bader charges (24 atoms, 72 k-points): 18 s on 16 vCPUs (Intel Xeon)."]}}